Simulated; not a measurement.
{"film": "amorphous In–Zn oxide (In:Zn = 1:1)", "defect": "one added H", "method": "Plane-wave PAW DFT in VASP 6.6.1, with the potentials In_d, Ga_d_GW, Zn, O and H, at 450 eV, in a periodic amorphous cell of about 72 metal atoms, made self-consistent at the one k-point (¼, ¼, ¼). Each run begins with a rough one in PBEsol, which in a charged cell gives a BRMIX warning, as it starts from neutral atoms. Every run is a single point at a structure that r²SCAN relaxed in our DFT code, in a cell that a learned potential had quenched. A defect's structure is a minimum from a search about one site. It needn't be the lowest there, nor its charge the stable one. The cell has one defect for about 100 O, and a uniform background cancels any charge. Its O are matched to the perfect film's by the least movement, which also names any vacant site, and a distance from the defect is from the nearest of that site and its H. r²SCAN and LAK are meta-GGAs, and HSE06 is a screened hybrid. A quadrupole coupling, as NMR sees it, is C_Q = eQV_zz/h, where V_zz is the largest principal value in size of the electric field gradient at the nucleus, with the atoms at rest and no spin. η is that tensor's asymmetry, from 0 to 1, and near 1 the sign of C_Q means little. Q is 2.85783 for ²H, −25.58 for ¹⁷O, 772 for ¹¹⁵In, 107 for ⁷¹Ga and 122 for ⁶⁷Zn, in mb (Pyykkö, Mol. Phys. 116, 1328, 2018), the last good to 8%. The cores are frozen, so their polarisation is left out. The atoms described are any H, any hydroxyl's O, the nearest metal to any H on metal and, where electrons are trapped, the nearby metal or pair of metals whose spheres gain most s electrons in r²SCAN. Beside an H, those must also match the metals that hold the electrons in our DFT code. If that leaves no O or no metal, the most changed one is added, which is that within 4 Å whose 1s level the defect moves most, up or down. In, Ga and Zn count as bonded to O within 2.65, 2.35 and 2.5 Å, and to H within 2.45, 2.2 and 2.25, and H to O within 1.3.", "film's_making": "The film is modelled by 7 cubic, periodic and stoichiometric cells of 162 atoms, with no surface and no hydrogen of their own. A learned potential cooled each from a melt, at 10 K/ps from 1,900 to 700 K, at no pressure. 5 more of this film's cells were dropped for beginning to crystallise. r²SCAN relaxed the cells to zero pressure, though a cube keeps a shear stress of about 1 GPa, and aged them: it put a vacancy (neutral, and +2) or a proton at each O, or a hydride beside each metal atom, relaxed, undid that and relaxed again, and kept any form that was over 0.04 eV lower with no O–O or metal–metal bond. A wider search can still find lower ones. A sputtered or ALD film isn't made so, and its structure may differ.", "known_errors": "Against PySCF's r²SCAN with all electrons in 11 small molecules, the gradients at In, Ga and Zn were on average 10 to 12% too small with the usual potentials, and 2 to 4% with semicore ones, which free the next s and p shells. With either they were about 4% too small at O, and 3% too large at H. In four cells of amorphous InGaZnO₄, semicore potentials raised In's by 10%, Ga's by 9% and Zn's by 4%. No value here is corrected for that. In five defects' cells with the usual potentials, a cutoff of 600 eV or four k-points moved an element's in r²SCAN by under 1% on average. No larger cell was tried, and no second code has repeated a film.", "lab_check": "Against seven measured couplings of Zn, Ga and O in crystalline oxides and hydroxides, r²SCAN's median miss was 20%, which misses our bar of 15%, LAK's 20% and HSE06's 18%. r²SCAN's were 20 to 26% too small at three Ga, 43% at the one Zn, and up to 17% too large at three O. With semicore potentials, which we tried afterwards, its median miss was 18%. We found none at In or H, or in a film.", "series": "Quadrupole couplings: added H atoms in amorphous In–Zn oxide (In:Zn = 1:1)", "cell": {"name": "cell 1, site 74", "atoms_with_no_defect": "In36 Zn36 O90", "side_Å": 12.82, "film's_density_g/cm³": 6.32}, "charge": "+1", "hydrogen_is": "a hydroxyl", "atoms_within_4_Å_of_the_defect_or_described_below,_by_their_numbers_in_this_cell,_xyz_in_Å": "H 162: 0.00 0.00 0.00; O 74: 0.08 0.94 -0.33; O 140: 0.39 -1.51 0.73; In 10: 0.12 2.07 1.43; O 149: 0.10 -1.10 -2.45; In 20: 1.38 0.82 -2.15; In 30: 1.28 -2.17 -1.06; Zn 61: -1.58 1.59 -1.65; Zn 48: 1.06 -1.02 2.49; O 91: -2.67 0.02 -1.33; O 123: 2.70 -0.64 -1.20; Zn 59: -1.06 -2.76 1.09; O 144: -2.14 1.88 1.45; O 116: 0.87 0.92 3.05; O 124: -1.76 -2.93 -0.80; O 92: -0.26 1.50 -3.26; In 18: -2.00 -1.39 -2.81; In 26: -3.76 0.14 0.39; Zn 40: 3.73 -0.83 0.47; O 143: 2.22 2.86 1.41; O 153: -2.29 -2.04 2.40; O 82: 2.61 2.39 -1.68", "about_this_form": ["The film doesn't go back once this defect is undone, so its changes include a lasting rearrangement."], "nuclei": [{"nucleus": "²H of atom 162", "is": "a hydroxyl's H", "neighbours_(and_how_many_O_each_metal_has)": "nearest O at 1.005 and 1.72 Å; its O has In at 2.09 Å (5 O), Zn at 2.21 Å (5 O), In at 2.24 Å (6 O)", "C_Q_MHz": {"r²SCAN": 0.185, "LAK": 0.183, "HSE06": 0.185}, "η": {"r²SCAN": 0.12, "LAK": 0.13, "HSE06": 0.12}}, {"nucleus": "¹⁷O of atom 74", "is": "a hydroxyl's O", "neighbours_(and_how_many_O_each_metal_has)": "In at 2.09 Å (5 O), Zn at 2.21 Å (5 O), In at 2.24 Å (6 O); H at 1.005 Å", "from_the_defect_Å": 1.0, "in_the_perfect_film": "Zn at 1.96 Å (4 O), In at 2.02 Å (5 O), In at 2.14 Å (6 O)", "moved_from_there_Å": 0.33, "in_the_perfect_film_in_r²SCAN": {"C_Q_MHz": 4.34, "η": 0.77}, "C_Q_MHz": {"r²SCAN": 4.58, "LAK": 4.52, "HSE06": 4.76}, "η": {"r²SCAN": 0.81, "LAK": 0.96, "HSE06": 0.73}}, {"nucleus": "¹¹⁵In of atom 18", "is": "the most changed metal within 4 Å", "neighbours": "O at 2.15, 2.16, 2.19, 2.20, 2.24 and 2.54 Å; nearest metal Zn at 3.18 Å", "from_the_defect_Å": 3.71, "in_the_perfect_film": "O at 2.14, 2.18, 2.18, 2.19, 2.21 and 2.32 Å; nearest metal Zn at 3.09 Å", "moved_from_there_Å": 0.24, "in_the_perfect_film_in_r²SCAN": {"C_Q_MHz": 23, "η": 0.68}, "C_Q_MHz": {"r²SCAN": 127, "LAK": 127, "HSE06": 131}, "η": {"r²SCAN": 0.2, "LAK": 0.2, "HSE06": 0.23}}], "other_atoms_within_4_Å": {"columns": "the atom (and its neighbours), its distance from the defect in Å, C_Q in MHz in the perfect film in r²SCAN, the same here in r²SCAN, LAK and HSE06, and η here in r²SCAN", "rows": ["O 140 (InZn2) 1.72 4.29 -3.18 -2.96 -3.40 0.88", "In 10 (5 O) 2.52 -180 139 137 147 0.65", "O 149 (In3Zn) 2.69 2.38 2.08 2.00 2.12 0.83", "In 20 (6 O) 2.69 -69 152 152 163 0.95", "In 30 (5 O) 2.73 -293 -217 -216 -227 0.91", "Zn 61 (5 O, was 4 O) 2.78 38.3 22.3 22.6 22.3 0.81", "Zn 48 (4 O) 2.89 10.0 -9.4 -9.5 -9.7 0.43", "O 91 (In2Zn) 2.98 -5.81 5.98 5.50 6.30 0.90", "O 123 (In3Zn) 3.03 2.07 -1.63 -1.58 1.71 0.99", "Zn 59 (4 O) 3.16 47.3 -14.1 -14.3 -14.6 0.71", "O 144 (In3Zn, was In2Zn) 3.20 1.55 1.16 1.11 1.22 0.14", "O 116 (In3Zn) 3.30 -2.39 -2.13 -2.07 -2.23 0.84", "O 124 (In3Zn, was In4) 3.51 -2.98 2.42 2.27 2.49 0.53", "O 92 (In2Zn2) 3.60 2.80 3.00 2.81 3.19 0.47", "In 26 (5 O, was 4 O) 3.78 -305 -382 -378 -407 0.49", "Zn 40 (4 O) 3.85 10.8 11.5 11.8 11.8 0.56", "O 143 (In2Zn2) 3.89 1.22 0.93 0.87 0.91 0.79", "O 153 (InZn2) 3.90 4.14 3.02 2.70 3.21 0.92", "O 82 (InZn2) 3.92 3.89 4.30 3.82 4.61 0.14"]}, "run_times": ["r²SCAN ground state, with core levels and field gradients, in VASP, 2 runs (162 to 163 atoms): 546 to 847 s each on 16 vCPUs (AMD EPYC, Intel Xeon).", "LAK ground state, with core levels and field gradients, in VASP (163 atoms): 950 s on 16 vCPUs (AMD EPYC).", "HSE06 ground state, with core levels and field gradients, in VASP (163 atoms): 1,557 s on 16 vCPUs (AMD EPYC)."]}